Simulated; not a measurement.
{"formula": "BiS2", "space_group": "C2/m", "property": "large polarons", "method": {"name": "r²SCAN+rVV10, by Fröhlich's model and Feynman's solution of it, from the band masses, the Born charges and the vibrations at Γ, with the response to a field in r²SCAN", "program": "dft", "known_error": "In our tests on six simple semiconductors and halides, the electrons' coupling lay within 20% of the value that follows from measurements in five (listed by Devreese, arXiv:cond-mat/0004497) and was half of it in CuCl (whose measured phonon we took from memory), and holes, edges of d or f bands and compounds of Pb, Bi or Po weren't tested."}, "notes": ["Spin–orbit coupling is left out. Where an edge is made of the levels of Bi, other than s levels, it can change that carrier's mass severalfold, and the other values change with the mass.", "Masses are in electron masses, at the polar phonons' energy from each band edge, and α is the Fröhlich coupling. The model leaves out short-range forces, which can trap a carrier whatever its α.", "Here k is in the reciprocal vectors of the cell that is given.", "The remaining notes are on the crystal's structure and ground state.", "A crystal with this formula and space group has been made, but this one began from another, predicted structure, and needn't have the same arrangement of atoms.", "Without spin–orbit coupling, the gap in r²SCAN+rVV10 of a compound of Pb, Bi or Po can be far wider than the real one, as it is in PbTe and Bi₂Te₃.", "With spin–orbit coupling a gap in r²SCAN+rVV10 is usually too narrow, so it needn't be nearer the real one than the gap without."], "caution": "Some of these results are doubtful; see the notes after them.", "values": {"electron_frohlich_coupling": 1.3, "electron_polaron_binding_meV": 35, "electron_polaron_mass_m_e": 0.51, "hole_frohlich_coupling": null, "hole_polaron_binding_meV": null, "hole_polaron_mass_m_e": null, "mean_longitudinal_polar_phonon_meV": 26}, "structure": {"cell": {"a": 14.992, "b": 4.052, "c": 5.616, "beta": 110.62}, "sites": [["Bi", "4i", 0.1539, 0, 0.0991], ["S", "4i", 0.2122, 0, 0.7136], ["S", "4i", 0.4789, 0, 0.1613]], "relaxed_in": "r²SCAN+rVV10", "starting_structure": "a calculated one from the Alexandria database"}, "ground_state": {"method": "r²SCAN+rVV10", "program": "dft", "energy_above_hull_meV_per_atom": 48, "magnetic_order": "none"}, "notes_on_the_results": {"notes": ["ε∞ is 8.90 and ε₀ is 39.3, and 1/ε∞ − 1/ε₀, as a mean over directions, is 0.0802. The longitudinal polar modes that screen most lie between 15 and 36 meV.", "Electrons, at the zone-boundary point k = (1, 0, 0): the conductivity mass is 0.36, and α uses ⟨√m⟩² = 0.53. Summed over the polar modes, α is 1.30, and with a mean phonon of 26 meV the length √(ħ/2mω) is 16.6 Å. The polaron is bound by 34.6 meV, and its mass is 0.51. With the band's anisotropy, the coupling adds to the polaron's mass, to first order, as α = 1.87 would in a round band. By direction and band, the masses run from about 0.18 to 5.6 or more, so one mass stands for them only roughly.", "Holes, at a point near k = (1.02, 0.19, −0.32): the conductivity mass is 0.84, and α uses ⟨√m⟩² = 1.1. Summed over the polar modes, α is 1.92, and with a mean phonon of 26 meV the length √(ħ/2mω) is 11.4 Å. The polaron is bound by 51.4 meV, and its mass is 1.4. With the band's anisotropy, the coupling adds to the polaron's mass, to first order, as α = 2.55 would in a round band. By direction and band, the masses run from about 0.41 to 3.8 or more, so one mass stands for them only roughly. The conductivity mass and the polaron's mass are unsure, since they depend on how the band is interpolated and averaged between the calculated directions. None of these numbers for the holes counts as a value, since in r²SCAN+rVV10 another valley at a point near k = (1, 0.34, −0.5), or a flat stretch of the band, lies within 0.05 eV of their edge, and the model leaves that out.", "Each band within 0.12 eV of an edge is calculated out to 0.4 Å⁻¹ from it, and interpolated smoothly between the calculated directions. The conductivity mass is from the carriers' mean squared speed in those bands, by Boltzmann's weights. Their kT is set to two fifths of the phonons' energy, so that a parabolic band's current would be carried at that energy.", "For the coupling and the range of masses, a band is taken as a parabola in each direction, which understates α and the polaron's mass where it flattens further out. Where it doesn't reach the phonons' energy, the parabola is fitted where it comes nearest to that, and is rough. In the coupling, a split-off band counts by its Boltzmann factor at 300 K, or is left out if it's over 0.04 eV away and flat in some direction. A polaron's mass is the conductivity mass times the factor that Feynman's whole solution gives for the ellipsoid that best fits its band.", "With so narrow a calculated gap, ε∞ and a light band's mass can be far off, and the polarons' values with them.", "The remaining notes are on the crystal's structure and ground state.", "Another structure of this formula, one from the Materials Project in space group C2/m too but with its atoms arranged differently, lies 36 meV per atom below the crystal."]}, "run_times": {"this_property": ["r²SCAN+rVV10 finite-difference Γ-point phonons with their ground state (6 atoms, 96 k-points): 24 s on 16 vCPUs (Intel Xeon).", "r²SCAN DFPT permittivity and Born charges with their ground state (6 atoms, 96 k-points, 324-point k-mesh for the density and further k-points of its own for the field's response): 25 s on 16 vCPUs (AMD EPYC).", "r²SCAN+rVV10 single point with band energies, 4 runs (6 atoms, 64 k-points): from 9 s (bands at 5 k-points) to 22 s (bands at 105 k-points) on 4 vCPUs (Intel Xeon), summing to 60 s.", "r²SCAN+rVV10 single point with band energies (6 atoms, 64 k-points, bands at 392 k-points): 9 s on 16 vCPUs (Intel Xeon).", "Together these used 19 vCPU-minutes."]}}